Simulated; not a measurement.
{"formula": "Ga2SiSe", "space_group": "I-42d", "property": "point defect", "of": {"defect": "N on Si's site"}, "method": {"name": "DD-RSH-CAM supercell at one k-point, with the atoms held where r²SCAN left them after a search in PBEsol, and corrected for its size", "program": "VASP 6.6.1, with our DFT code for the band gap and the permittivities, and pydefect 0.10.1 for the correction", "known_error": "Seventeen donors' levels were 0.19 eV from measured ones on average, but the six deeper than 0.1 eV were 0.4 off and the worst 1.7."}, "notes": ["Charges from +1 to −1 were calculated, in a supercell of 48 atoms whose images lie 10.7 Å apart. There, at one mean-value k-point, away from Γ, VASP relaxed ten defect structures with PBEsol, and then, with r²SCAN, the best at each charge that the defect held. A relaxation stops, often at its first step in the second functional, once it is predicted to gain under 4 meV more in the first or 8 meV in the second, and that gain is counted. One that runs out of steps may have up to 50 meV left. The size correction (after Kumagai and Oba) uses a static permittivity of 14.1 to 14.6 by axis.", "Only the nearest neighbours are listed, so longer bonds may be left out.", "The remaining notes are on the crystal's structure and ground state.", "The gap in r²SCAN is typically 20 to 30% too narrow, by our tests."], "caution": "Some of these results are doubtful; see the notes after them.", "values": {"host_band_gap_eV": 1.83, "stable_charges": [1, 0, -1], "transition_levels": [{"charges": "+1/0", "above_valence_band_eV": 1.36, "below_conduction_band_eV": 0.46}, {"charges": "0/-1", "above_valence_band_eV": 1.4, "below_conduction_band_eV": 0.43}]}, "structure": {"cell": {"a": 5.679, "c": 11.481}, "sites": [["Ga", "8d", 0.2233, 0.25, 0.125], ["Si", "4a", 0, 0, 0], ["Se", "4b", 0, 0, 0.5]], "relaxed_in": "r²SCAN", "starting_structure": "a calculated one from the Alexandria database"}, "ground_state": {"method": "r²SCAN", "program": "our DFT code", "energy_above_hull_meV_per_atom": 37, "magnetic_order": "none"}, "notes_on_the_results": {"notes": ["VASP then ran DD-RSH-CAM on three of the defect's structures and on the perfect cell, with the atoms held. Those are the states that were stable in r²SCAN or might become so, and the hybrid hasn't tested any other charge. The valence-band top is the perfect cell's highest level, moved by r²SCAN's step from its k-point to the true top, and the gap of 1.8 eV is DD-RSH-CAM's by our DFT code. DD-RSH-CAM's share of exact exchange falls from 100% at short range to 9% at long range, which is the inverse of the crystal's electronic permittivity, and is half way between at 0.4 Å.", "As the Fermi level rises through the gap, the defect's charge goes from +1 to 0, then −1. (+1/0) lies 1.36 eV above the valence-band top and 0.46 eV below the conduction-band bottom. (0/−1) lies 1.40 eV above the valence-band top and 0.43 eV below the conduction-band bottom.", "Counting from the valence-band top, the study from r²SCAN's energies, in HSE06's gap of 1.8 eV, has (+1/−1) at 1.23 eV. That puts (+1/−1) 0.52 eV below HSE06's conduction-band bottom.", "At a charge of +1, it has 4 Ga at 2.06 Å, where Si had 4 Ga at 2.38 Å. At a charge of 0, with one unpaired electron and 44% of the atoms' spin on four Ga and one N, it has 4 Ga at 2.05 Å, where Si had 4 Ga at 2.38 Å. At a charge of −1, it has 4 Ga at 1.94 to 2.18 Å, where Si had 4 Ga at 2.38 Å, and lies 0.3 Å off the site, and one Ga atom has moved 1.1 Å off its site.", "At a charge of 0 a carrier has a wide orbital, which in so small a cell gains up to 0.16 eV too much by exchange with itself, so it may be bound that much less.", "The charge 0 is stable by only 0.02 eV, which is within this method's error, so it may not be stable at all."]}, "run_times": {"this_property": ["Our DFT code, r²SCAN DFPT permittivity and Born charges with their ground state (8 atoms, 147 k-points, further k-points of its own for the field's response): 35 s on 16 vCPUs (AMD EPYC).", "Our DFT code, RPA@r²SCAN dielectric matrix at one q-point with its ground state (8 atoms, 4 k-points, 772 empty bands, 150 eV screening cutoff): 13 s on 16 vCPUs (AMD EPYC).", "Our DFT code, DD-RSH-CAM single point (8 atoms, 75 k-points): 35 s on 16 vCPUs (AMD EPYC).", "Our DFT code, DD-RSH-CAM's screened stand-in single point with band energies (8 atoms, 75 k-points, bands at 2 k-points): 48 s on 16 vCPUs (AMD EPYC).", "Our DFT code, r²SCAN single point (8 atoms, 75 k-points): 6 s on 4 vCPUs (AMD EPYC).", "Our DFT code, HSE06 single point with band energies (8 atoms, 75 k-points, bands at 2 k-points): 37 s on 16 vCPUs (AMD EPYC).", "Our DFT code, r²SCAN single point with band energies (8 atoms, 5×5×5 k-mesh, bands at 4 k-points): 9 s on 4 vCPUs (AMD EPYC).", "Our DFT code, r²SCAN DFPT Γ-point phonons, permittivity and Born charges with their ground state (8 atoms, 147 k-points, further k-points of its own for the field's response): 42 s on 16 vCPUs (AMD EPYC).", "pydefect, finite-size charge corrections, 11 runs: 2 s each on 4 vCPUs (AMD EPYC), summing to 22 s.", "Its runs, timed or not, include those on the perfect crystal, and the semilocal search for the defect's structures."]}}